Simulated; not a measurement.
{"formula": "SrLaMnTiO6", "space_group": "Pc", "property": "magnetic ordering temperature, exchange couplings and magnons", "method": {"name": "r²SCAN+U (U = 1.7 eV on Mn and 1.4 eV on Ti) fit to collinear orders' energies, with a classical Monte Carlo", "program": "The DFT code and UppASD 6.0.2", "known_error": "On oxides and fluorides with a U it was mostly too low, and came within a quarter of the measured ordering temperature for 7 of 9 in our first test but only 1 of 11 in a second, where it gave 0.1 to 2 times the measured one, and it was far too high for a ferromagnetic iodide."}, "notes": ["The couplings are from the energies of collinear orders, with the relaxed crystal held. 21 runs were made, in cells of up to 40 atoms. The k-meshes have 36 to 72 points.", "The Curie–Weiss temperature is much rougher than an ordering temperature, and can have the wrong sign where couplings compete.", "A coupling's neighbours are the number of such pairs that an atom of its first site has, on average.", "With the same couplings, quantum spins S would have mean-field and Curie–Weiss temperatures (S + 1)/S times as large as these classical ones.", "With a U the couplings and magnons may still be too strong. Classical spins order too low, which can hide that in the temperature.", "The remaining notes are on the crystal's structure and ground state.", "In our tests on oxides, the gap in r²SCAN with a U missed measured ones by 0.5 eV on average, and was about as often too wide as too narrow.", "r²SCAN+U can choose the wrong magnetic order, or give one to a crystal that really has none."], "caution": "Some of these results are doubtful; see the notes after them.", "structure": {"cell": {"a": 5.631, "b": 5.613, "c": 9.433, "beta": 126.07}, "sites": [["Sr", "2a", 0, 0.2352, 0], ["La", "2a", 0.4915, 0.273, 0.4995], ["Mn", "2a", 0.7462, 0.248, 0.2494], ["Ti", "2a", 0.2487, 0.2473, 0.7504], ["O", "2a", 0.0248, 0.4769, 0.7806], ["O", "2a", 0.0687, 0.0195, 0.2842], ["O", "2a", 0.4455, 0.5083, 0.7178], ["O", "2a", 0.4816, 0.033, 0.7139], ["O", "2a", 0.5598, 0.2599, 0.0049], ["O", "2a", 0.9247, 0.2425, 0.4939]], "relaxed_in": "r²SCAN+U (U = 1.7 eV on Mn and 1.4 eV on Ti)", "starting_structure": "a calculated one from the Materials Project"}, "values": {"neel_temperature_K": 14, "mean_field_temperature_K": 24, "curie_weiss_temperature_K": -9.8, "model_keeps_the_order": true, "magnon_bandwidth_meV": 5.3, "mean_spins_with_what_they_induce_μB": {"Mn": 4.0}, "chief_couplings": [{"pair": "Mn–Mn", "distance_Å": 5.48, "neighbours": 2, "spins": "parallel", "J_meV": -0.33}, {"pair": "Mn–Mn", "distance_Å": 5.5, "neighbours": 2, "spins": "opposed", "J_meV": -0.47}, {"pair": "Mn–Mn", "distance_Å": 5.52, "neighbours": 2, "spins": "opposed", "J_meV": -0.57}, {"pair": "Mn–Mn", "distance_Å": 5.54, "neighbours": 2, "spins": "parallel", "J_meV": -0.63}, {"pair": "Mn–Mn", "distance_Å": 5.61, "neighbours": 2, "spins": "opposed", "J_meV": -0.62}, {"pair": "Mn–Mn", "distance_Å": 5.63, "neighbours": 2, "spins": "opposed", "J_meV": -0.49}, {"pair": "Mn–Mn", "distance_Å": 7.62, "neighbours": 2, "spins": "opposed", "J_meV": -0.04}, {"pair": "Mn–Mn", "distance_Å": 7.95, "neighbours": 2, "spins": "parallel", "J_meV": 1.89}]}, "ground_state": {"method": "r²SCAN+U", "program": "dft", "energy_above_hull_meV_per_atom": 29, "magnetic_order": "antiferromagnetic"}, "notes_on_the_results": {"notes": ["They are fitted to E = −Σ J e·e over pairs of unit vectors, so a positive J favours parallel spins. There are 8 couplings, out to 8.0 Å, which take in those of longer bonds. The fit has no separate term for one bond within that reach, at 7.95 Å, so its coupling is either missing or taken in by others. The fit misses the energies by 0.00 meV per spin, where those energies span 5.5 meV per spin.", "All of one atom's couplings add up to: Mn +6.25 meV. In such a sum each counts as positive where it favours this order. In the model, parallel spins lie 4.4 meV per spin above this order, with the structure held.", "In the model this order is stable against every small turn, so no spiral, canting or other order lies lower.", "In one direction its order has next to no stiffness, since its layers or chains are hardly coupled or since couplings cancel, and a lone layer or chain of such spins never quite orders. So the Monte Carlo's figure is only an estimate: the temperature at which the order spreads across the finite sample that was simulated, or across one of its layers. Whether and where the real crystal orders would depend on its anisotropy and on quantum fluctuations, which are left out.", "The magnons are from linear spin-wave theory without anisotropy, and a softer mode lies below the long waves, so no speed is given for them.", "The remaining notes are on the crystal's structure and ground state.", "Another structure of this formula, one from the Materials Project in space group P2/c, lies 19 meV per atom below the crystal."]}, "run_times": {"this_property": ["r²SCAN+U single point, 21 runs (spin-polarised): from 20 s (40 atoms, 36 k-points) to 1.9 min (40 atoms, 45 k-points) on 16 vCPUs, summing to 22 min.", "UppASD, classical Heisenberg Monte Carlo temperature scan with the model's ground state and spin waves (4 spins and 32 couplings per cell, supercells of some thousands of spins): 26 s on 16 vCPUs (AMD EPYC).", "Together these used 6.1 vCPU-hours."]}}